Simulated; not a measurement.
{"formula": "Y6CuZn5", "space_group": "Immm", "property": "relaxed structure and formation energy", "method": {"name": "r²SCAN", "program": "dft", "known_error": "On alloys and other crystals with few anions or none in our tests, it missed measured formation enthalpies by 0.05 eV per atom and volumes by 1.5% on average. Its competing phases and elements may have used any of our builds. Put on one zero, their energies agreed within 0.13 meV per atom in nine of ten, but about one magnetic run in fifty ended in another state."}, "notes": ["A learned potential took the relaxation's first steps, and DFT finished it. No distortion of lower symmetry was looked for, except any that an order of spins or orbitals brings, so the crystal may be unstable against one.", "The hull is built from a list of measured and predicted phases of these elements, in the same method. Most of those were relaxed by a learned potential and then loosely by DFT, which in a few left the potential's cell as it was.", "In our tests the cohesive energies of 22 transition metals missed by 0.4 eV per atom on average, and a compound carries its elements' errors in proportion.", "The states at the Fermi level are averaged over about 0.1 eV.", "A label such as Y1 counts that element's sites, in the structure's order.", "The formation energy is relative to hcp Y (ferromagnetic in r²SCAN, unlike the real metal; the moments lower that metal by about 40 meV per Y atom), fcc Cu and hcp Zn.", "Our list of phases has no other structure of this formula, so none was compared."], "structure": {"cell": {"a": 5.017, "b": 7.097, "c": 15.06}, "sites": [["Y", "4g", 0, 0.2453, 0], ["Y", "8l", 0, 0.2526, 0.3353], ["Cu", "2b", 0, 0.5, 0.5], ["Zn", "2c", 0.5, 0.5, 0], ["Zn", "4i", 0, 0, 0.1703], ["Zn", "4j", 0.5, 0, 0.3323]], "relaxed_in": "r²SCAN", "before_relaxation": {"source": "a calculated one from the Alexandria database", "space_group": "Immm", "cell": {"a": 5.035, "b": 7.168, "c": 15.088}, "sites": [["Y", "4g", 0, 0.2458, 0], ["Y", "8l", 0, 0.2524, 0.3352], ["Cu", "2b", 0, 0.5, 0.5], ["Zn", "2c", 0.5, 0.5, 0], ["Zn", "4i", 0, 0, 0.1707], ["Zn", "4j", 0.5, 0, 0.3326]]}}, "values": {"formation_energy_eV_per_atom": -0.354, "energy_above_hull_meV_per_atom": 7, "cohesive_energy_eV_per_atom": 3.35, "band_gap_eV": 0.0, "states_at_fermi_level_per_eV_per_atom": 0.82, "unenhanced_sommerfeld_coefficient_mJ_per_K2_per_mol_of_atoms": 1.92, "density_g_per_cm3": 5.72, "volume_Å3_per_atom": 22.34, "magnetic_order": "none", "dimensions_of_bonding": 3, "is_polar": false, "nearest_neighbours_Å": {"Y–Cu": 3.04, "Y–Zn": 3.06}, "neighbours": {"Y1": "2 Cu at 3.05 Å, 6 Zn (2 at 3.09, 2 at 3.10 and 2 at 3.11 Å) and 6 Y (1 at 3.48, 4 at 3.53 and 1 at 3.62 Å)", "Y2": "1 Cu at 3.04 Å, 7 Zn (4 at 3.06 and 3 at 3.08 Å) and 6 Y (1 at 3.51, 2 at 3.53 and 3 at 3.59 Å)", "Cu": "8 Y (4 at 3.04 and 4 at 3.05 Å) [cube]", "Zn1": "8 Y (4 at 3.06 and 4 at 3.09 Å)", "Zn2": "8 Y (6 at 3.06 and 2 at 3.10 Å)", "Zn3": "8 Y (6 at 3.08 and 2 at 3.11 Å)"}, "shortest_distances_of_other_pairs_Å": {"Zn–Zn": 3.5, "Cu–Zn": 3.55}, "lowest_mixture_of_other_formulas": [{"formula": "YZn", "space_group": "Pm-3m", "share_of_atoms": 0.833, "formation_energy_eV_per_atom": -0.385, "structure_is_from": "the Materials Project"}, {"formula": "YCu", "space_group": "Pnma", "share_of_atoms": 0.167, "formation_energy_eV_per_atom": -0.242, "structure_is_from": "the Materials Project"}], "energy_above_that_mixture_meV_per_atom": 7}, "notes_on_the_results": {"notes": ["The relaxed crystal is itself among the listed phases, one from Alexandria.", "No lower state came from starting with parallel or opposed spins."]}, "run_times": {"relaxation_and_ground_state": ["The learned potential PET-MAD, first guess at the structure, which DFT may not use (12 atoms): 12 s on 4 vCPUs (Intel Xeon).", "r²SCAN single point, 13 runs (12 atoms): from 13 s (128 k-points, light settings) to 47 s (135 k-points, spin-polarised, light settings) on 4 vCPUs (AMD EPYC), summing to 6.0 min.", "r²SCAN single point, 4 runs (24 atoms, 64 k-points, spin-polarised, light settings): 20 to 22 s each on 16 vCPUs (AMD EPYC), summing to 83 s.", "r²SCAN relaxation (12 atoms, 144 k-points, 4 steps): 11 s on 16 vCPUs (AMD EPYC).", "r²SCAN single point with band energies (12 atoms, 200 k-points, bands at 162 k-points): 17 s on 16 vCPUs (AMD EPYC).", "Together these used 55 vCPU-minutes."]}}